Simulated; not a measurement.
{"formula": "La5RuTe2", "space_group": "Pbam", "property": "relaxed structure and formation energy", "method": {"name": "r²SCAN+rVV10", "program": "dft"}, "notes": ["A learned potential took the relaxation's first steps, and DFT finished it. No distortion of lower symmetry was looked for, except any that an order of spins or orbitals brings, so the crystal may be unstable against one.", "The values with spin–orbit coupling rest on a further run, with no atom moved. All the others leave it out.", "The hull is built from a list of measured and predicted phases of these elements, in the same method. Most of those were relaxed by a learned potential and then loosely by DFT, which in a few left the potential's cell as it was.", "In our tests the cohesive energies of 22 transition metals missed by 0.4 eV per atom on average, and a compound carries its elements' errors in proportion.", "The states at the Fermi level are averaged over about 0.1 eV.", "A label such as La1 counts that element's sites, in the structure's order.", "The formation energy is relative to double hcp La, hcp Ru and trigonal Te.", "Our list of phases has no other structure of this formula, so none was compared."], "structure": {"cell": {"a": 8.271, "b": 12.759, "c": 4.646}, "sites": [["La", "2a", 0, 0, 0], ["La", "4g", 0.1214, 0.307, 0], ["La", "4h", 0.2014, 0.559, 0.5], ["Ru", "2c", 0, 0.5, 0], ["Te", "4h", 0.0895, 0.8232, 0.5]], "relaxed_in": "r²SCAN+rVV10", "before_relaxation": {"source": "a guess, made by putting other elements into another crystal's structure, and relaxing or resizing it with learned potentials", "space_group": "Pbam", "cell": {"a": 8.3, "b": 12.8, "c": 4.647}, "sites": [["La", "2a", 0, 0, 0], ["La", "4g", 0.1237, 0.3056, 0], ["La", "4h", 0.197, 0.5604, 0.5], ["Ru", "2c", 0, 0.5, 0], ["Te", "4h", 0.089, 0.8237, 0.5]]}}, "values": {"formation_energy_eV_per_atom": -1.046, "energy_above_hull_meV_per_atom": 0, "cohesive_energy_eV_per_atom": 5.15, "band_gap_eV": 0.0, "states_at_fermi_level_per_eV_per_atom": 0.66, "unenhanced_sommerfeld_coefficient_mJ_per_K2_per_mol_of_atoms": 1.55, "density_g_per_cm3": 7.12, "volume_Å3_per_atom": 30.64, "magnetic_order": "none", "formation_energy_with_spin_orbit_eV_per_atom": -1.042, "band_gap_with_spin_orbit_eV": 0.0, "states_at_fermi_level_with_spin_orbit_per_eV_per_atom": 0.66, "dimensions_of_bonding": 3, "is_polar": false, "nearest_neighbours_Å": {"La–Ru": 2.66, "La–Te": 3.32}, "neighbours": {"La1": "4 Te at 3.32 Å and 8 La (4 at 3.47, 2 at 3.98 and 2 at 4.04 Å)", "La2": "1 Ru at 2.66 Å, 4 Te (2 at 3.34 and 2 at 3.35 Å) and 6 La at 3.93 to 4.04 Å", "La3": "2 Ru at 2.96 Å (104° apart), 3 Te (1 at 3.47, 1 at 3.50 and 1 at 3.54 Å) and 7 La at 3.47 to 4.02 Å", "Ru": "6 La (2 at 2.66 and 4 at 2.96 Å) [octahedron, uneven bonds, angles 76 to 104°]", "Te": "9 La at 3.32 to 3.54 Å"}, "lowest_mixture_of_other_formulas": [{"formula": "LaTe", "space_group": "Fm-3m", "share_of_atoms": 0.5, "formation_energy_eV_per_atom": -1.842, "structure_is_from": "the Materials Project"}, {"formula": "La4Ru", "space_group": "I4_1/amd", "share_of_atoms": 0.312, "formation_energy_eV_per_atom": -0.214, "structure_is_from": "Alexandria"}, {"formula": "La2Ru", "space_group": "Pnma", "share_of_atoms": 0.188, "formation_energy_eV_per_atom": -0.296, "structure_is_from": "OQMD"}], "energy_above_that_mixture_meV_per_atom": -3}, "notes_on_the_results": {"notes": ["Through its 4 Te, La1 shares edges with 10 La, and corners with 12 La (La–Te–La 133 to 136°). Through its 4 Te, La2 shares edges with 8 La, and corners with 16 La (La–Te–La 70 to 146°). Through its 3 Te, La3 shares edges with 5 La, and corners with 14 La (La–Te–La 70 to 136°). That count leaves out Ru.", "The relaxed crystal is itself among the listed phases, one built by analogy with a form of La₅RuPb₂.", "No lower state came from starting with parallel spins. The first, coarse run had moments, which died in the relaxation."], "on_the_method": {"known_error": "On compounds with a large volume per atom in our tests, it missed measured formation enthalpies by 0.06 eV per atom and volumes by 1.7% on average. Its competing phases and elements may have used any of our builds. Put on one zero, their energies agreed within 0.13 meV per atom in nine of ten, but about one magnetic run in fifty ended in another state."}}, "run_times": {"relaxation_and_ground_state": ["The learned potential PET-MAD, first guess at the structure, which DFT may not use (16 atoms): 10 s on 4 vCPUs (AMD EPYC).", "r²SCAN+rVV10 single point, 2 runs (16 atoms): 26 s (72 k-points, light settings) and 59 s (24 k-points, spin-polarised) on 4 vCPUs (AMD EPYC).", "r²SCAN+rVV10 single point, 3 runs (16 atoms): from 19 s (180 k-points) to 24 s (72 k-points, spin-polarised, light settings) on 16 vCPUs (AMD EPYC), summing to 64 s.", "r²SCAN+rVV10 relaxation, 2 runs (16 atoms, 96 k-points, spin-polarised, 6 steps): 51 to 78 s each on 16 vCPUs.", "r²SCAN+rVV10 single point with band energies (16 atoms, 135 k-points, bands at 108 k-points): 36 s on 16 vCPUs (AMD EPYC).", "r²SCAN+rVV10 single point with density of states (16 atoms, 48 k-points, 384-point k-mesh for the density of states): 32 s on 16 vCPUs (AMD EPYC).", "r²SCAN+rVV10+SOC single point with density of states (16 atoms, 48 k-points, 384-point k-mesh for the density of states): 1.8 min on 16 vCPUs (AMD EPYC).", "Together these used 1.7 vCPU-hours."]}}